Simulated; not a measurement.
{"formula": "Cu2Hg0.5Mn0.5GeS4", "space_group": "Pmn2_1", "property": "random alloy", "of": {"alloy": "Cu2Hg1-xMnxGeS4", "x": 0.5}, "method": {"name": "r²SCAN on a special quasirandom cell of 128 atoms, at 0 K and without the entropy of mixing; the gap is HSE06's without spin–orbit coupling, from that cell's highest filled level to its lowest empty one", "program": "The DFT code, and icet 4.0 for the arrangement", "known_error": "We have no test on such alloys, and in our tests on seven alloys with a gap and no moments, whose interaction parameters were between 0 and 0.25 eV, those lay 0.03 eV from measured or fitted values on average, usually above."}, "notes": ["In our tests two codes' mixing energies differed by up to 1.3 meV per atom, which here would be 0.04 eV in the interaction parameter.", "Without a U, r²SCAN's gap in a compound with moments on an open d shell can be several times too narrow, or missing.", "r²SCAN can choose the wrong magnetic order for an end member, or give one to a crystal that really has none.", "Spin–orbit coupling is left out, which may narrow the gap.", "The distances are means over each shared site's 4 nearest atoms."], "values": {"band_gap_eV": null, "mixing_energy_meV_per_atom": 1.7, "interaction_parameter_eV_per_shared_site": 0.055, "formation_energy_eV_per_atom": -0.484, "net_spin_moment_μB_per_atom": 0.0, "mean_sizes_of_spin_moments_in_atomic_spheres_μB": {"Mn": 4.18}, "density_g_per_cm3": 4.86, "volume_Å3_per_atom": 19.45, "volume_above_vegards_law_percent": 0.0, "mean_nearest_neighbour_distances_Å": {"Hg–S": 2.56, "Mn–S": 2.43}}, "structure": {"cell": {"a": 7.635, "b": 6.506, "c": 6.266}, "sites": [["Cu", "4b", 0.2495, 0.1715, 0], [{"Hg": 0.5, "Mn": 0.5}, "2a", 0, 0.3426, 0.5009], ["Ge", "2a", 0, 0.6753, 0.0051], ["S", "2a", 0, 0.3433, 0.1046], ["S", "2a", 0, 0.6979, 0.6466], ["S", "4b", 0.2341, 0.8424, 0.1358]], "relaxed_in": "r²SCAN", "starting_structure": "one between the relaxed Cu2HgGeS4 and Cu2MnGeS4, both begun in the structure of Cu2HgGeS4, which is a calculated one from the Materials Project"}, "ground_state": {"method": "r²SCAN", "program": "dft", "energy_above_hull_meV_per_atom": 4}, "notes_on_the_results": {"notes": ["Its gap in HSE06 has no value. The magnetic cell is over our size limit for HSE06, of about 1370 valence electrons.", "The cell's spins were started in the antiferromagnetic order that was found for Cu2MnGeS4. No other start was tried, so a lower state may exist, and a real alloy's spins may be disordered. The mixing energy is taken from each end member's own lowest state, which for Cu2HgGeS4 has no moments.", "The structure is the supercell's average, in Cu2HgGeS4's symmetry, and the atoms lie up to 0.10 Å from its sites. A learned potential took the relaxation's first steps, and DFT finished it.", "The formation energy is relative to fcc Cu, solid Hg, antiferromagnetic δ-Mn (lower in r²SCAN than its usual form), diamond Ge and orthorhombic S₈.", "The MnS on the hull lies 45 meV per atom below its usual form, which is in space group Fm-3m (COD 9008675)."]}, "run_times": {"this_property": ["r²SCAN single point, 6 runs (16 atoms): from 15 s (36 k-points) to 59 s (36 k-points, spin-polarised) on 4 vCPUs, summing to 3.6 min.", "r²SCAN relaxation (16 atoms, 72 k-points, 5 steps): 27 s on 4 vCPUs (AMD EPYC 9R45).", "r²SCAN single point with band energies (16 atoms, 72 k-points, bands at 95 k-points): 21 s on 16 vCPUs (AMD EPYC).", "r²SCAN single point with band energies (16 atoms, 72 k-points, bands at 4 k-points): 24 s on 4 vCPUs (AMD EPYC).", "r²SCAN+SOC single point with band energies, 2 runs (16 atoms, 36 k-points): 22 s (with a search for the band edges over many further k-points) and 47 s (bands at 11 k-points) on 16 vCPUs.", "The learned potential PET-OMat, first guess at the structure, which DFT may not use (16 atoms): 7 s on 4 vCPUs (Intel Xeon).", "r²SCAN single point, 7 runs (16 atoms, spin-polarised): from 22 s (36 k-points, light settings) to 57 s (36 k-points) on 4 vCPUs (Intel Xeon), summing to 4.1 min.", "r²SCAN single point, 12 runs (spin-polarised): from 11 s (32 atoms, 24 k-points, light settings) to 14 min (128 atoms, 18 k-points) on 16 vCPUs, summing to 21 min.", "r²SCAN relaxation, 3 runs (spin-polarised): from 10 s (16 atoms, 36 k-points, 5 steps) to 16 min (128 atoms, 12 k-points, 4 steps) on 16 vCPUs, summing to 16 min.", "r²SCAN single point with band energies, 4 runs (spin-polarised): from 1.8 min (32 atoms, 80 k-points, bands at 11 k-points) to 27 min (128 atoms, 18 k-points, bands at 52 k-points) on 16 vCPUs, summing to 52 min.", "The learned potential PET-OMat, relaxations of the shaken end members, with the choice of their supercell (128 atoms): 58 s on 4 vCPUs (AMD EPYC).", "icet and the learned potential PET-OMat, search for a special quasirandom structure, and its relaxation to start DFT from (128 atoms): 42 s on 4 vCPUs (Intel Xeon).", "Together these used 25 vCPU-hours.", "Of these, the runs added for a random alloy's supercell (methods run: r²SCAN, a learned potential) used 24 vCPU-hours.", "A calculation may also rest on runs that weren't added for it.", "Its runs, timed or not, include those on its pure end members."]}}